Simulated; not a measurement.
{"formula": "SrZrF6", "space_group": "Fm-3m", "property": "band gap under pressure", "method": {"name": "r²SCAN, from cells of slightly less and more volume with the shape and atoms relaxed, at 0 K", "program": "dft", "known_error": "In our tests of r²SCAN on nine mostly stiff crystals without moments, the gap's dE/d ln V was on average 1.0 eV from the measured one and its dE/dP 7 meV per GPa, though a soft crystal's error per GPa can be many times that."}, "notes": ["The remaining notes are on the crystal's structure and ground state.", "The gap of a halide in r²SCAN is typically 25 to 35% too narrow, by our tests."], "caution": "The crystal's structure or ground state is in some doubt; see the notes after the results.", "structure": {"cell": {"a": 8.864}, "sites": [["Sr", "4a", 0, 0, 0], ["Zr", "4b", 0.5, 0.5, 0.5], ["F", "24e", 0.2726, 0, 0]], "relaxed_in": "r²SCAN", "starting_structure": "a calculated one from the Open Quantum Materials Database"}, "values": {"gap_slope_with_pressure_meV_per_GPa": 56.5, "gap_slope_with_log_volume_eV": -2.91, "least_direct_gap_slope_with_log_volume_eV": -2.91, "hydrostatic_bulk_modulus_GPa": 51.4}, "ground_state": {"method": "r²SCAN", "program": "dft", "energy_above_hull_meV_per_atom": 58, "band_gap_eV": 7.8, "magnetic_order": "none"}, "notes_on_the_results": {"notes": ["With 2% less and more volume (steps of 0.02 in ln V), and the shape and atoms relaxed, the pressure changes by +1.09 and −0.97 GPa, which is a bulk modulus of 51.4 GPa.", "The r²SCAN gap changes by +60 meV when squeezed and by −56 meV when stretched, so dE/d ln V is −2.91 eV and dE/dP is 56.5 meV per GPa.", "The gap stays direct, so the least direct gap has nearly the same slope.", "The remaining notes are on the crystal's structure and ground state.", "The crystal lies 58 meV per atom above another structure of this formula, one from the Materials Project in space group Cmme."]}, "run_times": {"this_property": ["r²SCAN relaxation in a fixed cell, 3 runs (8 atoms, 6×6×6 k-mesh): from 10 s (2 steps) to 14 s (3 steps) on 4 vCPUs (Intel Xeon), summing to 35 s.", "r²SCAN single point with band energies, 3 runs (8 atoms, 4×4×4 k-mesh, bands at 22 k-points): 7 s each on 4 vCPUs (Intel Xeon), summing to 21 s.", "Together these used 3.7 vCPU-minutes."]}}